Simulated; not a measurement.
{"formula": "Tl2PaSb2S6", "space_group": "C2/m", "property": "magnetic ground state among collinear orders", "method": {"name": "r²SCAN+rVV10", "program": "dft", "known_error": "On compounds of Ce, Yb and the actinides in our tests, it told rightly whether a magnet has a net moment or is an antiferromagnet in 29 of 41, and gave moments to 30 of 43 that have no magnetic order. Its competing phases and elements may have used any of our builds. Put on one zero, their energies agreed within 0.13 meV per atom in nine of ten, but about one magnetic run in fifty ended in another state."}, "notes": ["The moments are spins alone, and a site's is that within a sphere whose radius is about 0.4 of its atom's shortest bond.", "The values with spin–orbit coupling rest on a further run, with no atom moved and the spins started along c. All the others leave it out.", "Few compounds of Pa have been made, so a missing competing phase is likelier than usual.", "A partly filled 5f shell has several states in r²SCAN, and a calculation can end in one that is up to 0.1 eV per atom above the lowest, with another gap and another ranking of the magnetic orders.", "The moments on protactinium are the spins alone, without the orbital moment, which opposes the spin and is usually as large or larger. The real moments on protactinium, and their order, may be quite different, or they may vanish.", "r²SCAN puts the filled 5f levels of protactinium too high and the empty ones too low, so the real gap may be much wider than r²SCAN's.", "The ground state's two gaps alone don't show whether spin–orbit coupling has inverted the bands.", "With spin–orbit coupling a gap in r²SCAN+rVV10 is usually too narrow, unless the bands are inverted, so it needn't be nearer the real one than the gap without."], "caution": "Some of these results are doubtful; see the notes after them.", "values": {"magnetic_order": "ferromagnetic", "kind_of_order_is_decided_in_this_method": false, "net_moment_μB_per_formula_unit": 1.0, "magnetisation_T": 0.038, "site_moments_μB": {"Pa": 0.92}, "with_spin_orbit": {"sizes_of_spin_moments_μB": {"Pa": 0.81}, "net_spin_moment_μB_per_formula_unit": 0.92}, "without_it_on_the_same_k_points": {"sizes_of_spin_moments_μB": {"Pa": 0.92}, "net_spin_moment_μB_per_formula_unit": 1.0}, "list_of_orders": [{"order": "parallel spins", "energy_meV_per_magnetic_atom": 0}, {"order": "spins opposed in all of the Pa–Pa pairs at 6.93 Å, half at 6.97 Å and none at 7.74 Å", "energy_meV_per_magnetic_atom": 0.2}, {"order": "spins opposed in all of the Pa–Pa pairs at 6.93 Å, half at 6.97 Å and all at 7.74 Å", "energy_meV_per_magnetic_atom": 0.3}, {"order": "spins opposed in none of the Pa–Pa pairs at 6.93 Å, all at 6.97 Å and all at 7.74 Å", "energy_meV_per_magnetic_atom": 0.5}]}, "structure": {"cell": {"a": 6.932, "b": 12.104, "c": 7.741, "beta": 107.72}, "sites": [["Tl", "4g", 0, 0.1661, 0], ["Pa", "2c", 0, 0, 0.5], ["Sb", "4h", 0, 0.3323, 0.5], ["S", "4i", 0.2619, 0, 0.2969], ["S", "8j", 0.2316, 0.1666, 0.6994]], "relaxed_in": "r²SCAN+rVV10", "starting_structure": "a calculated one from the Alexandria database"}, "ground_state": {"method": "r²SCAN+rVV10", "program": "dft", "energy_above_hull_meV_per_atom": 77}, "notes_on_the_results": {"notes": ["By their coarse meshes of k-points, the list's energies can be several meV off.", "The lowest orders that were compared lie within 1 meV per magnetic atom of each other, so in this method the crystal would order only below about 10 K, if at all, unless other pairs of spins couple more strongly.", "The magnetic order is undecided, since the lowest states are too close to rank with confidence. One of them has opposed spins and no net moment, and the values are for another.", "This is the lowest state found from eight collinear starts. The list's distances and energies, per Pa, are from rougher runs with fewer k-points, on the structure relaxed from parallel spins. With the full k-points, and relaxed only where that promised a gain, the best other state lies 0.2 meV per Pa higher. The list leaves out further states, from +0.5 up."]}}